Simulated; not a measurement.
{"formula": "TaNiP8", "space_group": "P-31c", "property": "surface energy and work function", "of": {"face": "(0 0 0 1)", "termination": "half a plane of Ni, with P at 0.35 Å beneath it as cut"}, "method": {"name": "r²SCAN on a slab", "program": "dft", "known_error": "In our r²SCAN tests, work functions were 0.2 eV too low on average and up to 0.7 (37 faces of 16 crystals), and five elements' mean surface energies within 21% of measurement; compounds' are untested."}, "notes": ["The slab has no spin, so any moment that Ni would take up at the face is left out.", "The surface stress is rough: in our test on one face of a metal, it went from 0.8 to 1.9 N/m with the mesh and the thickness.", "The cut leaves half of one plane on each side, and a face that ends in a whole plane can have very different values.", "The cut breaks 8.8 Ni–P (2.31 Å) and 5.8 Ta–P (2.57 Å) bonds per nm², for the two new faces together.", "The slab is bare and stoichiometric. A learned potential (PET-OMat) chose its cut and starting positions, from which r²SCAN relaxed it. A reconstruction may have been missed, and no other thickness was tried.", "The values leave out spin–orbit coupling."], "structure": {"cell": {"a": 6.292, "c": 8.872}, "sites": [["Ta", "2c", "1/3", "2/3", 0.25], ["Ni", "2b", 0, 0, 0], ["P", "4f", "1/3", "2/3", 0.5396], ["P", "12i", 0.0483, 0.3198, 0.6521]], "relaxed_in": "r²SCAN", "starting_structure": "a guess, made by putting other elements into another crystal's structure, and relaxing or resizing it with learned potentials", "slab": {"atoms": 80, "thickness_A": 17.7, "surface_cell": {"a": 6.29, "b": 10.9, "gamma": 90.0}}}, "values": {"surface_energy_J_per_m2": 1.03, "work_function_eV": 4.7, "tensile_surface_stress_averaged_over_directions_N_per_m": 1.0, "outer_atoms_move_out_from_slab_middle_A": {"Ni": -0.42}}, "ground_state": {"method": "r²SCAN", "program": "dft", "energy_above_hull_meV_per_atom": 36, "magnetic_order": "none"}, "notes_on_the_results": {"notes": ["Another cut of this face gives 1.04 J/m², as the mean of its two sides."]}, "run_times": {"this_property": ["The learned potential PET-OMat, first guess at the structure, which DFT may not use (20 atoms): 9 s on 4 vCPUs (AMD EPYC).", "The learned potential PET-OMat, screening and relaxations of candidate slabs, 4 runs: from 43 s (at most 112 atoms, 1 face) to 3.9 min (at most 112 atoms, 12 faces) on 16 vCPUs, summing to 7.4 min.", "r²SCAN relaxation in a fixed cell, 5 runs (cell with vacuum): from 19 s (40 atoms, 36 k-points, 5 steps) to 3.2 min (60 atoms, 24 k-points, 8 steps) on 16 vCPUs, summing to 7.2 min.", "r²SCAN single point, 9 runs: from 7 s (20 atoms, 648 k-points) to 5.3 min (80 atoms, 45 k-points, cell with vacuum) on 16 vCPUs, summing to 13 min.", "Together these used 7.3 vCPU-hours.", "These runs were for 5 cuts of its faces together."]}}